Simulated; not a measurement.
{"formula": "C6H2Cl3OTl", "space_group": "C2/c", "property": "effective masses", "method": {"name": "r²SCAN+rVV10 without spin–orbit coupling or phonons, as the bare bands' conductivity masses, averaged over each edge's carriers at 300 K", "program": "The DFT code and BoltzTraP2 26.3.1"}, "notes": ["A carrier's mass is the harmonic mean over directions.", "The distance to the next band is the least at one k-point, among the states within 0.1 eV of the edge.", "A density-of-states mass gives the effective density of states at 300 K, and can lie under the conductivity mass where a band isn't parabolic.", "Spin–orbit coupling on its heavy atoms can change the masses markedly.", "Values are capped at 50 mₑ. A heavier mass is only rough, and the interpolation's noise can make it far too light.", "Coordinates of k are in the reciprocal axes of the conventional cell.", "The remaining notes are on the crystal's structure and ground state.", "The gap in r²SCAN+rVV10 is typically 20 to 30% too narrow, by our tests.", "With spin–orbit coupling a gap in r²SCAN+rVV10 is usually too narrow, so it needn't be nearer the real one than the gap without."], "caution": "Some of these results are doubtful; see the notes after them.", "structure": {"cell": {"a": 30.305, "b": 3.744, "c": 16.165, "beta": 121.79}, "sites": [["Tl", "8f", 0.0125, 0.2153, 0.1179], ["H", "8f", 0.1813, 0.3547, 0.9444], ["H", "8f", 0.2141, 0.2658, 0.7222], ["C", "8f", 0.0995, 0.3952, 0.0327], ["C", "8f", 0.1188, 0.3385, 0.9706], ["C", "8f", 0.1371, 0.4572, 0.6238], ["C", "8f", 0.1692, 0.409, 0.9952], ["C", "8f", 0.1878, 0.3807, 0.6514], ["C", "8f", 0.2035, 0.4502, 0.5866], ["O", "8f", 0.0516, 0.326, 0.0074], ["Cl", "8f", 0.0756, 0.1749, 0.8539], ["Cl", "8f", 0.1187, 0.3571, 0.7064], ["Cl", "8f", 0.2331, 0.1468, 0.3789]], "relaxed_in": "r²SCAN+rVV10", "starting_structure": "a measured one from the Crystallography Open Database"}, "values": {"electron_mass_mₑ": 1.3, "electron_masses_by_direction_mₑ": {"along b": 0.57, "along c": 1.6, "normal to the bc plane": "over 50"}, "electron_density_of_states_mass_mₑ": 2.0, "effective_density_of_conduction_states_at_300_K_per_cm3": 7.2e+19, "conduction_bottom_at": "near k = (0, 0.5, 0)", "distance_to_the_next_conduction_band_eV": 0.0, "hole_mass_mₑ": 11, "hole_masses_by_direction_mₑ": {"along b": 6.0, "at 2° from the normal to the bc plane": 9.8, "at 2° from c": "over 50"}, "hole_density_of_states_mass_mₑ": 9.0, "effective_density_of_valence_states_at_300_K_per_cm3": 6.8e+20, "valence_top_at": "zone-boundary point k = (1, 0, 0)", "distance_to_the_next_valence_band_eV": 0.0}, "ground_state": {"method": "r²SCAN+rVV10", "program": "dft", "energy_above_hull_meV_per_atom": 316, "magnetic_order": "none"}, "notes_on_the_results": {"notes": ["Electrons, whose edge lies at a point near k = (0, 0.5, 0): 0.57 mₑ along b, 1.60 along c and 92 normal to the bc plane, with a harmonic mean of 1.26. Their density-of-states mass, with all bands and valleys, is 2.02 mₑ. At the edge's own wavevector, the next band lies 0.09 eV higher. Among the states within 0.1 eV of the edge, that vertical distance falls to zero.", "Holes, whose edge lies at the zone-boundary point k = (1, 0, 0): 6.00 mₑ along b, 9.83 at 2° from the normal to the bc plane and 70 at 2° from c, with a harmonic mean of 10.6. Their density-of-states mass, with all bands and valleys, is 9.00 mₑ. At the edge's own wavevector, the next band lies 0.04 eV lower. Among the states within 0.1 eV of the edge, that vertical distance falls to zero.", "The remaining notes are on the crystal's structure and ground state.", "The ground state's band edges weren't searched for again with spin–orbit coupling, so its gap with that may be too wide."], "on_the_method": {"known_error": "We have no test on bands as narrow as its holes', whose masses depend strongly on the functional, and whose real carriers often hop as small polarons."}}, "run_times": {"this_property": ["r²SCAN+rVV10 single point with band energies, 6 runs (52 atoms, 20 k-points): from 10 s (bands at 27 k-points) to 2.8 min (bands at 254 k-points) on 16 vCPUs, summing to 7.8 min.", "BoltzTraP2, band interpolation and Boltzmann transport (52 atoms, 9 bands, 427 irreducible k-points): 4 s on 4 vCPUs (AMD EPYC).", "Together these used 2.1 vCPU-hours."]}}